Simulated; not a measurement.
{"formula": "SrSi7P10", "space_group": "P1", "property": "point defect", "of": {"defect": "Si on P's site", "site": ["P", "1a", 0.9161, 0.6389, 0.1644]}, "method": {"name": "HSE06 supercell at one k-point, with the atoms held where r²SCAN left them after a search in PBEsol, and corrected for its size", "program": "VASP 6.6.1, with our DFT code for the band gap and the permittivities, and pydefect 0.10.1 for the correction", "known_error": "This sort of defect wasn't checked systematically, but donors' levels deeper than 0.1 eV were 0.3 eV from measured ones on average, and anion vacancies' 0.5 eV."}, "notes": ["Only the nearest neighbours are listed, so longer bonds may be left out."], "structure": {"cell": {"a": 6.185, "b": 8.095, "c": 8.193, "alpha": 106.77, "beta": 99.14, "gamma": 105.19}, "sites": [["Sr", "1a", -0.0001, 0.0031, 0.0009], ["Si", "1a", 0.0431, 0.8233, 0.4481], ["Si", "1a", 0.2342, 0.5837, 0.0865], ["Si", "1a", 0.4197, 0.2963, 0.7406], ["Si", "1a", 0.4875, 0.6384, 0.5226], ["Si", "1a", 0.5702, 0.0096, 0.363], ["Si", "1a", 0.6662, 0.3803, 0.1713], ["Si", "1a", 0.9501, 0.4617, 0.6196], ["P", "1a", 0.1027, 0.3513, 0.8182], ["P", "1a", 0.2136, 0.7252, 0.6468], ["P", "1a", 0.28, 0.092, 0.4569], ["P", "1a", 0.3508, 0.4269, 0.2509], ["P", "1a", 0.443, 0.8462, 0.081], ["P", "1a", 0.5452, 0.1608, 0.9139], ["P", "1a", 0.6722, 0.5546, 0.7285], ["P", "1a", 0.7579, 0.9046, 0.5586], ["P", "1a", 0.8392, 0.2518, 0.3473], ["P", "1a", 0.9161, 0.6389, 0.1644]], "relaxed_in": "r²SCAN", "starting_structure": "a calculated one from the Open Quantum Materials Database"}, "values": {"host_band_gap_eV": 1.36, "stable_charges": [1, -1], "transition_levels": [{"charges": "+1/-1", "above_valence_band_eV": 1.01, "below_conduction_band_eV": 0.35}]}, "ground_state": {"method": "r²SCAN", "program": "our DFT code", "energy_above_hull_meV_per_atom": 0, "magnetic_order": "none"}, "notes_on_the_results": {"notes": ["Charges from +1 to −1 were calculated, in a supercell of 54 atoms whose images lie 9.5 Å apart. There, at one mean-value k-point, away from Γ, VASP relaxed ten defect structures with PBEsol, and then, with r²SCAN, the best at each charge that the defect held. A relaxation stops, often at its first step in the second functional, once it is predicted to gain under 4 meV more in the first or 8 meV in the second, and that gain is counted. One that runs out of steps may have up to 50 meV left. The size correction (after Kumagai and Oba) uses a static permittivity of 14.8 to 19.0 by axis. Of three sites it is on the one that is lowest at a charge of −1, by 0.15 and 0.58 eV in PBEsol. Its other charges were started only there, and on another site its levels may differ. Of the ten sites that P has, only three were calculated.", "VASP then ran HSE06 on three of the defect's structures and on the perfect cell, with the atoms held. Those are the states that were stable in r²SCAN or might become so, and the hybrid hasn't tested any other charge. The valence-band top is the perfect cell's highest level, moved by r²SCAN's step from its k-point to the true top, and the gap of 1.4 eV is HSE06's by our DFT code.", "As the Fermi level rises through the gap, the defect's charge goes from +1 to −1. (+1/−1) lies 1.01 eV above the valence-band top and 0.35 eV below the conduction-band bottom. It takes more than one electron at once (negative U), and there the charge 0 lies 0.23 eV higher.", "Counting from the valence-band top, the study from r²SCAN's energies, in the same gap, has (+1/−1) at 0.98 eV.", "At a charge of −1, it has 3 Si at 2.30 to 2.33 Å, where P had 3 Si at 2.25 to 2.27 Å. At a charge of +1, it has 3 Si at 2.32 to 2.46 Å and 1 P at 2.42 Å, where P had 3 Si at 2.25 to 2.27 Å, and lies 0.4 Å off the site, and one P atom has moved 1.1 Å towards the defect's site.", "The remaining notes are on the crystal's structure and ground state.", "At its size, the gap in r²SCAN is typically 20 to 40% too narrow, by our tests, and can be under half the real one."]}, "run_times": {"this_property": ["Our DFT code, r²SCAN single point (18 atoms, 36 k-points): 31 s on 4 vCPUs (AMD EPYC).", "Our DFT code, HSE06 single point with band energies (18 atoms, 45 k-points, bands at 5 k-points): 3.4 min on 32 vCPUs (AMD EPYC).", "Our DFT code, r²SCAN single point with band energies (18 atoms, 60 k-points, bands at 4 k-points): 13 s on 16 vCPUs (AMD EPYC).", "Our DFT code, r²SCAN DFPT Γ-point phonons, permittivity and Born charges with their ground state (18 atoms, 80 k-points, further k-points of its own for the field's response): 3.3 min on 16 vCPUs (AMD EPYC).", "pydefect, finite-size charge corrections, 11 runs: 2 to 3 s each on 4 vCPUs, summing to 27 s.", "Its runs, timed or not, include those on the perfect crystal, and the semilocal search for the defect's structures."]}}